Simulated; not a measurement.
{"formula": "AgAlO2", "space_group": "R-3m", "property": "core-level shift in X-ray photoemission", "of": {"line": "Al 2p", "reference": "aluminium, in space group 225"}, "method": {"name": "r²SCAN without spin–orbit coupling, with a core electron taken out of one atom in a supercell of 64 atoms, and the valence electrons relaxed (ΔSCF). Our own script subtracts the reference crystal's result", "program": "VASP 6.6.1, with our DFT code and pydefect 0.10.1 for a charged supercell's images", "known_error": "In our tests on 16 lines of oxides with a gap, 11 shifts were 0.4 to 1.5 eV above the measured ones, by 1.1 on average, and the others, which were Ti's and those of the narrow-gap Bi₂O₂Se, were up to 0.8 below them."}, "notes": ["The hole leaves the supercell charged. The screening part includes a correction of +0.44 eV for its periodic images, with the electrons' permittivity of 5.0 to 5.5 that our DFT code gives in r²SCAN.", "Where Al is bonded to oxygen or fluorine, as here, its line is less sure than usual. In our tests on oxides, a second code's shifts differed from VASP's by 0.3 to 0.5 eV.", "Counted from the valence band's top, as the known error's measurements of such crystals are too, a shift tells as much of that top as of the atom's charge. Counted from the Fermi level, as most spectra are, the line would lie higher by up to that top's real distance from the conduction band. The top is r²SCAN's, whose error differs between kinds of state, so a small shift between two crystals with unlike tops may be the functional's.", "A positive shift is a higher binding energy than the reference's. The initial-state part is from the level's depth in the ground state, and the screening part is positive where the hole is screened less well than in the reference. Satellites, vibrations and surfaces are left out.", "The level's depth is from the crystal's own cell, and the screening part from two runs of the supercell with the same settings, with the hole and without. There the hole's atom is a species of its own, and the others may have softer PAW files.", "The reference was calculated at its measured structure.", "The remaining notes are on the crystal's structure and ground state.", "r²SCAN puts Cu's and Ag's filled d levels too high, so such a compound's gap is typically 0.8 to 1.5 eV too narrow, and can close."], "values": {"binding_energy_from_the_valence_band_top_eV": 72.6, "binding_energy_shift_eV": -0.1, "initial_state_part_eV": -2.08, "screening_part_eV": 1.98, "counted_from": "the valence band's top", "reference_counted_from": "the Fermi level"}, "structure": {"cell": {"a": 2.88, "c": 18.39}, "sites": [["Ag", "3a", 0, 0, 0], ["Al", "3b", 0, 0, 0.5], ["O", "6c", 0, 0, 0.1148]], "relaxed_in": "r²SCAN", "starting_structure": "a calculated one from the Materials Cloud three-dimensional crystals database, as copied in the data set Massive Atomic Diversity"}, "ground_state": {"method": "r²SCAN", "program": "our DFT code", "energy_above_hull_meV_per_atom": 0, "magnetic_order": "none"}, "run_times": {"this_property": ["Our DFT code, r²SCAN DFPT permittivity and Born charges with their ground state (4 atoms, 400 k-points, 400-point k-mesh for the density and further k-points of its own for the field's response): 7 s on 4 vCPUs (AMD EPYC).", "pydefect, image-charge correction: 1 s on 4 vCPUs (AMD EPYC).", "Its runs, timed or not, include those on its reference."]}}